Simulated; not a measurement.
{"formula": "CdSc2Se4", "space_group": "Fd-3m", "property": "point defect", "of": {"defect": "Zr on Sc's site"}, "method": {"name": "r²SCAN+rVV10 supercell at one k-point, searched from several starting structures in PBEsol, corrected for its size, and set against HSE06's band edges", "program": "VASP 6.6.1, with our DFT code for the band edges and the permittivity, and pydefect 0.10.1 for the correction"}, "notes": ["Charges from +1 to −1 were calculated, in a supercell of 56 atoms whose images lie 11.2 Å apart. There, at one mean-value k-point, away from Γ, VASP relaxed nine defect structures with PBEsol, and then, with r²SCAN+rVV10, the best at each charge that the defect held. A relaxation stops, often at its first step in the second functional, once it is predicted to gain under 4 meV more in the first or 8 meV in the second, and that gain is counted. One that runs out of steps may have up to 50 meV left. The size correction (after Kumagai and Oba) uses a static permittivity of 15.5.", "Only the nearest neighbours are listed, so longer bonds may be left out."], "caution": "Some of these results are doubtful; see the notes after them.", "values": {"host_band_gap_eV": 1.36, "stable_charges": [1, 0], "transition_levels": [{"charges": "+1/0", "above_valence_band_eV": 1.34, "below_conduction_band_eV": 0.01, "kind": "shallow donor"}], "formation_energy_with_fermi_level_at_valence_band_top_eV": {"+1": -1.12, "0": 0.23}, "formation_energy_with_fermi_level_in_mid_gap_eV": -0.44, "growth_for_these_energies": {"favours_the_defect": "most", "chemical_potentials_from_elements_at_0_K_eV": {"Zr": -1.83, "Sc": -2.77}, "in_equilibrium_with": ["solid CdSe from the Materials Project", "solid Zr₂Se₃ (structure by analogy)"]}}, "structure": {"origin_choice": 2, "cell": {"a": 11.229}, "sites": [["Cd", "8a", 0.125, 0.125, 0.125], ["Sc", "16d", 0.5, 0.5, 0.5], ["Se", "32e", 0.2596, 0.2596, 0.2596]], "relaxed_in": "r²SCAN+rVV10", "starting_structure": "a calculated one from the Materials Project"}, "ground_state": {"method": "r²SCAN+rVV10", "program": "our DFT code", "energy_above_hull_meV_per_atom": 0, "magnetic_order": "none"}, "notes_on_the_results": {"notes": ["Aligned by the mean electrostatic potential, HSE06's valence-band top lies 0.23 eV below r²SCAN+rVV10's, and its conduction-band bottom 0.27 eV above r²SCAN+rVV10's, whose gap is 0.86 eV with the supercell's settings. Unless it is said below, a deep level stays put while those edges move, so its depth changes by that edge's shift.", "The level (+1/0) is shallow: no deeper state of its electron was found by a search that began in PBEsol, and a hydrogen-like model with a calculated band mass of 0.25 free-electron masses binds it by roughly 0.014 eV.", "At a charge of +1, it has 6 Se at 2.68 to 2.70 Å, where Sc had 6 Se at 2.70 Å.", "Where Zr has a partly filled d or f shell, its levels are less sure, since r²SCAN misplaces such a shell. At a charge of −1 the extra electrons spread widely from each of the search's usual starting structures that settled in PBEsol, whose conduction band lies too low. So three distorted starting structures were relaxed again at a k-point where that band lies 0.71 eV higher. None gave a settled structure with those electrons localised in the gap. A DX centre isn't ruled out.", "With the Fermi level less than 1.12 eV above the valence-band top its energy is below zero, so it would form until it had pushed the Fermi level back.", "The remaining notes are on the crystal's structure and ground state.", "At its size, the gap in r²SCAN+rVV10 is typically 20 to 40% too narrow, by our tests, and can be under half the real one."], "on_the_method": {"known_error": "Twenty donors' levels were 0.15 eV from measured ones on average, but the seven deeper than 0.1 eV were 0.4 off and the worst 1.4; formation energies were 0.5 eV off for Schottky and Frenkel pairs, nearly all in halides, and a like calculation of neutral oxygen vacancies was 0.8 eV off."}}, "run_times": {"this_property": ["Our DFT code, r²SCAN single point, 2 runs (14 atoms): 6 s (3×3×3 k-mesh) and 10 s (5×5×5 k-mesh) on 4 vCPUs (AMD EPYC).", "Our DFT code, r²SCAN single point with band energies, 2 runs (14 atoms, 4×4×4 k-mesh): 10 s (bands at 2 k-points) and 20 s (bands at 32 k-points) on 4 vCPUs (AMD EPYC).", "Our DFT code, HSE06 single point (14 atoms, 4×4×4 k-mesh): 33 s on 16 vCPUs (AMD EPYC 9R45).", "Our DFT code, r²SCAN single point with band energies (14 atoms, 4×4×4 k-mesh, bands at 4 k-points): 5 s on 4 vCPUs (AMD EPYC 9R45).", "Our DFT code, r²SCAN DFPT Γ-point phonons, permittivity and Born charges with their ground state (14 atoms, 4×4×4 k-mesh, 6×6×6 k-mesh for the density and further k-points of its own for the field's response): 2.4 min on 4 vCPUs (Intel Xeon 6975P-C).", "pydefect, finite-size charge corrections, 8 runs: 2 to 3 s each on 4 vCPUs, summing to 17 s.", "Its runs, timed or not, include those on the perfect crystal, and any on an element, but not those behind its hull of competing phases."]}}